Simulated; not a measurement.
{"series": "The extrinsic stacking fault on (0 0 0 1) in wurtzite crystals", "what_changes": "the crystal", "about": "These values are gathered from the members' own records, and the series may have further members that aren't given here. A pair of members is compared in the methods that have both. The methods disagree on it if two put it in opposite orders, each by more than any stated margin, and it's otherwise too close to tell if one is within that margin. Signs are counted likewise. A percentage is null where the mean size is within the margin. Agreement between methods doesn't show that they're right.", "quantities": [{"quantity": "the fault's energy, in mJ/m²", "methods_and_checks": ["r²SCAN relaxed a member in the DFT code, with plane waves and PAW, and any other functional is a single point on that structure, scaled to its own volume but for HSE06 and TASK. Against measured intrinsic, I2 and single Shockley faults in 20 semiconductors, the median error was 10% (6 mJ/m²) in r²SCAN, 11% in HSE06, 18% in PBEsol and 29% in LDA. r²SCAN missed by a factor of 1.7 to 4.6 in ZnO, where it was low, and in GaN, InN, BeO, ZnS and ZnSe, where it was high. Other stackings' energies weren't checked."], "members": [{"member": "BeO", "r2SCAN": 115.0, "HSE06": 133.0, "PBEsol": 108.0, "LDA": 101.0}, {"member": "BN", "r2SCAN": -345.0, "HSE06": -345.0, "PBEsol": -307.0, "LDA": -330.0}, {"member": "AlN", "r2SCAN": 318.0, "HSE06": 349.0, "PBEsol": 294.0, "LDA": 303.0}, {"member": "SiC", "r2SCAN": -56.9, "HSE06": -39.0, "PBEsol": -38.3, "LDA": -42.3}, {"member": "ZnO", "r2SCAN": 103.0, "HSE06": 123.0, "PBEsol": 80.4, "LDA": 77.4}, {"member": "ZnS", "r2SCAN": -19.6, "HSE06": -9.6, "PBEsol": -20.6, "LDA": -26.4}, {"member": "GaN", "r2SCAN": 79.5, "HSE06": 107.0, "PBEsol": 66.1, "LDA": 62.0}, {"member": "GaP", "r2SCAN": -76.4, "HSE06": -64.3, "PBEsol": -66.1, "LDA": -71.8}, {"member": "GaAs", "r2SCAN": -82.2, "HSE06": -71.0, "PBEsol": -77.1, "LDA": -82.7}, {"member": "CdS", "r2SCAN": 18.4, "HSE06": 18.0, "PBEsol": 11.1, "LDA": 6.9}, {"member": "CdSe", "r2SCAN": 1.9, "HSE06": 1.5, "PBEsol": -4.7, "LDA": -9.2}, {"member": "InN", "r2SCAN": 126.0, "HSE06": 152.0, "PBEsol": 103.0, "LDA": 103.0}, {"member": "InP", "r2SCAN": -32.0, "HSE06": -27.6, "PBEsol": -32.3, "LDA": -37.7}, {"member": "InAs", "r2SCAN": -44.7, "HSE06": -40.5, "PBEsol": -47.9, "LDA": -53.4}], "agreement": {"margin": 2.0, "all methods": {"on_each_member's_sign": {"agree": 13, "disagree": 0, "too_close_to_tell": 1}, "on_each_pair's_order": {"agree": 89, "disagree": 2}}, "HSE06 against r2SCAN": {"on_each_member's_sign": {"agree": 13, "disagree": 0, "too_close_to_tell": 1}, "on_each_pair's_order": {"agree": 90, "disagree": 0, "too_close_to_tell": 1}, "mean_difference": 13.0, "mean_absolute_difference_as_percent_of_the_mean_size": 12.9, "mean_absolute_difference_in_changes_between_members_as_percent_of_their_mean_size": 7.9}, "PBEsol against r2SCAN": {"on_each_member's_sign": {"agree": 13, "disagree": 0, "too_close_to_tell": 1}, "on_each_pair's_order": {"agree": 89, "disagree": 2}, "mean_difference": -2.6, "mean_absolute_difference_as_percent_of_the_mean_size": 12.7, "mean_absolute_difference_in_changes_between_members_as_percent_of_their_mean_size": 12.0}, "LDA against r2SCAN": {"on_each_member's_sign": {"agree": 13, "disagree": 0, "too_close_to_tell": 1}, "on_each_pair's_order": {"agree": 89, "disagree": 1, "too_close_to_tell": 1}, "mean_difference": -7.51, "mean_absolute_difference_as_percent_of_the_mean_size": 12.2, "mean_absolute_difference_in_changes_between_members_as_percent_of_their_mean_size": 8.9}}}, {"quantity": "the narrowing of the gap in the repeated cell, in eV", "methods_and_checks": ["Repeating the fault confines an edge that it doesn't bind, which lessens a narrowing or makes it negative. A lone fault has no such part. r²SCAN relaxed a member in the DFT code, with plane waves and PAW, and any other functional is a single point on that structure, scaled to its own volume but for HSE06 and TASK. Against 12 measured falls of an exciton's energy at stacking faults, HSE06's narrowing had a median error of 23% (0.03 eV). It was within 15% for six of seven faults in 4H-SiC and 78% too large for the (4,1) fault, and 31 to 52% too small in GaN, ZnO and GaAs. Other boundaries' levels weren't checked. Cells half as long again moved five narrowings by 0.02 eV (14%) on average, and more than doubled 3C-SiC's, which is polar."], "members": [{"member": "BeO", "HSE06": 0.447, "r2SCAN": 0.351, "TASK": 0.393}, {"member": "BN", "HSE06": 0.226, "r2SCAN": 0.246, "TASK": 0.34}, {"member": "AlN", "HSE06": 0.867, "r2SCAN": 0.795, "TASK": 1.076}, {"member": "SiC", "HSE06": 0.593, "r2SCAN": 0.596, "TASK": 0.688}, {"member": "ZnO", "HSE06": 0.108, "r2SCAN": 0.09, "TASK": 0.129}, {"member": "ZnS", "HSE06": 0.018, "r2SCAN": 0.019, "TASK": 0.032}, {"member": "GaN", "HSE06": 0.13, "r2SCAN": 0.118, "TASK": 0.151}, {"member": "GaP", "HSE06": -0.008, "r2SCAN": -0.016, "TASK": 0.017}, {"member": "GaAs", "HSE06": 0.004, "r2SCAN": 0.005, "TASK": 0.002}, {"member": "CdS", "HSE06": 0.038, "r2SCAN": 0.038, "TASK": 0.054}, {"member": "CdSe", "HSE06": 0.023, "r2SCAN": 0.024, "TASK": 0.035}, {"member": "InN", "HSE06": 0.126, "r2SCAN": 0.08, "TASK": 0.139}, {"member": "InP", "HSE06": 0.02, "r2SCAN": 0.02, "TASK": 0.028}, {"member": "InAs", "HSE06": 0.012, "r2SCAN": 0.014, "TASK": 0.017}], "agreement": {"margin": 0.01, "all methods": {"on_each_member's_sign": {"agree": 12, "disagree": 1, "too_close_to_tell": 1}, "on_each_pair's_order": {"agree": 80, "disagree": 1, "too_close_to_tell": 10}}, "r2SCAN against HSE06": {"on_each_member's_sign": {"agree": 12, "disagree": 0, "too_close_to_tell": 2}, "on_each_pair's_order": {"agree": 82, "disagree": 0, "too_close_to_tell": 9}, "mean_difference": -0.016, "mean_absolute_difference_as_percent_of_the_mean_size": 10.7, "mean_absolute_difference_in_changes_between_members_as_percent_of_their_mean_size": 12.4}, "TASK against HSE06": {"on_each_member's_sign": {"agree": 12, "disagree": 0, "too_close_to_tell": 2}, "on_each_pair's_order": {"agree": 81, "disagree": 1, "too_close_to_tell": 9}, "mean_difference": 0.0355, "mean_absolute_difference_as_percent_of_the_mean_size": 23.2, "mean_absolute_difference_in_changes_between_members_as_percent_of_their_mean_size": 23.6}}}]}